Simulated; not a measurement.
{"formula": "Ag4RhF7", "space_group": "F-43m", "property": "second-order optical susceptibility", "method": {"name": "r²SCAN perturbation theory to third order, for the electrons at low frequency with the ions held", "program": "The DFT code, with our own scripts for the figures over directions", "known_error": "In our tests on CdTe, ZnGeP₂, GaAs and ZnO, whose gaps in r²SCAN are under 1.5 eV, the largest entries were 1.2, 1.2, 1.35 and 3.2 times those measured with infrared light (ZnO's by Zu et al., arXiv:2304.14532), and a smaller entry was far rougher."}, "notes": ["The response has local fields but no excitons, and keeps r²SCAN's own gap, which is about 0.7 eV on its k-mesh, though a mesh can miss the band edges.", "d is half of χ⁽²⁾, in Voigt's notation with x, y and z along a, b and c. Symmetry, and Kleinman's at low frequency, gives the entries that aren't listed, and all change sign in the inverted crystal.", "A powder's d is Kurtz and Perry's root mean square over orientations, which ignores phase matching. The largest d is a size, without its sign.", "Miller's ratio is the powder's d over the cube of the mean linear susceptibility.", "A direction in square brackets is a lattice vector's.", "The remaining notes are on the crystal's structure and ground state.", "r²SCAN puts Cu's and Ag's filled d levels too high, so such a compound's gap is typically 1 to 2 eV too narrow, and can close."], "caution": "Some of these results are doubtful; see the notes after them.", "structure": {"cell": {"a": 9.595}, "sites": [["Ag", "16e", 0.3894, 0.3894, 0.3894], ["Rh", "4a", 0, 0, 0], ["F", "4c", 0.25, 0.25, 0.25], ["F", "24f", 0.2072, 0, 0]], "relaxed_in": "r²SCAN", "starting_structure": "a calculated one, made by putting other elements into a structure from the Materials Project or the Crystallography Open Database and relaxing it with the learned potential PET-OMat"}, "values": {"powder_d_pm_per_V": 2.17, "largest_d_with_pump_and_harmonic_polarised_alike_pm_per_V": 2.97, "light_polarised_for_that_d": "along [111]", "d_pm_per_V": {"d14": -2.57}, "refractive_index": 1.864, "miller_ratio_pm_per_V": 0.143}, "ground_state": {"method": "r²SCAN", "program": "dft", "energy_above_hull_meV_per_atom": 108, "magnetic_order": "none"}, "notes_on_the_results": {"notes": ["A vibration at Γ is imaginary, at 41i cm⁻¹, so in r²SCAN the crystal would distort, unless zero-point motion or heat holds it. The values are for the structure as it stands."]}, "run_times": {"this_property": ["r²SCAN DFPT Raman tensors and χ⁽²⁾ with their ground state (12 atoms, 4×4×4 k-mesh, 5×5×5 k-mesh for the density and further k-points of its own for the field's response): 49 s on 16 vCPUs (AMD EPYC)."]}}